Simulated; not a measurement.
{"film": "amorphous Al₃O₃N", "gas": "Ar", "method": "Plane-wave PAW DFT in VASP 6.6.1, at Γ, in fixed periodic cells with one neutral molecule or atom of the gas. The learned potential PET-MAD-S 1.6, with D3, proposed the sites and paths, and chose the optimiser's steps. Any structure here was then relaxed on r²SCAN+rVV10's own forces, with a cutoff of 400 eV and VASP's standard PAW datasets for most non-metals. Those settings also gave the vibrations, and leave multiple bonds such as N₂'s about 1% too long. Energies are single points at those structures, with more accurate datasets and a cutoff of 600 eV, in r²SCAN+rVV10, rev-vdW-DF2, PBE0-D3(BJ) and r²SCAN. The last lacks long-range dispersion, and any of them may prefer another site or path than the first's. Spin is assumed to be absent. Energies have no zero-point or thermal term, unless they say so.", "cells": "The film is modelled by 6 periodic cells, with no surface, which were chosen from 12 for a low energy and a wide gap. First the learned potential PET-MAD-S 1.6 quenched them from the melt at a median of about 60 K/ps, with springs to keep hot anions from pairing. r²SCAN, in an earlier build of our DFT code, then aged each by keeping whichever of over 100 local disturbances lowered it, and r²SCAN+rVV10 relaxed it to zero stress. This case tried 5 of them, with their atoms relaxed again in VASP.", "check_against_measurements": "This case has no verdict of its own. r²SCAN+rVV10's medians, with zero-point energy, were compared with measurements by marks that were set beforehand. Plain, melt-quenched amorphous SiO₂ passes, against silica glass. For He, Ne, H₂, O₂, Ar and N₂ the barriers to diffusion are off by 0.11 eV (14%) on average, and the permeabilities, at 200 to 1,000 °C, by a factor of 5. With Kr too, the permeabilities' activation energies are off by 0.16 eV (19%). Ar's barriers are too high, and O₂'s and N₂'s too low. SiO₂ of ordinary density that was built by bond switching is too open: its permeabilities are about 30 times too high, and their activation energies just miss their mark of 25%. A looser set of four barriers to diffusion, whose real films may differ from these cells, is off by 44%, and misses its mark of 35%. He's in amorphous ZrSiO₄ is within 1%, and water's is too low by under 10% in SiO₂ and by about a quarter in porous SiCOH, but H₂'s in hydrogenated carbon is six times too high. Against membranes that probably have pores or defects, with no mark, the activation energies of He and H₂ in SiC:H are six to eight times too high, and in the most methylated SiCOH, He's is about 20% too high and CO₂'s a third of the measured one. So a deposited film may pass a gas far more easily than these cells do.", "known_errors": "These are of the barrier to permeation in r²SCAN+rVV10, with percentages of the values' mean size. A case's cells scatter by 0.42 eV (37%) on average, as a standard deviation, so a median of five is itself rough. In cells of 22 films, nearly all of light elements, eight k-points or single points in a second code (our DFT code) each moved it by under 0.01 eV (under 1%) on average. Relaxing at the final settings moved it by 0.02 eV (1%), mostly through one cell that fell by a fifth. In the learned potential, eight copies of the cell with one molecule lowered it by 0.04 eV (3%) on average, and by up to 0.12 eV, in the 20 that converged. A harder search from another seed gave the same value, to 0.03 eV, in 24 of 28 cells, a lower one in two, a higher one in one, and no path in one. ", "film_alone": {"atoms_in_a_cell": {"Al": 48, "N": 16, "O": 48}, "density_g_per_cm3": 3.17, "median_gap_at_Γ_eV": {"r²SCAN+rVV10": 3.64, "rev-vdW-DF2": 3.13, "PBE0-D3(BJ)": 5.35, "r²SCAN": 3.71}}, "definitions": "A cell's path is the lowest that was found on which the gas can go on without end, in any one direction, through the periodic film. A window is a narrow place between two voids, and a top is a maximum of the energy along a path. The barrier to permeation is the highest top's energy minus the free gas's, and is negative where the whole path lies below that. The barrier to diffusion is that top's energy minus the cell's lowest site's, for a gas that has come to equilibrium among the sites. The gas has to stay whole, with no new covalent bond, though it may bind to a metal's ion, and H₂O, NH₃, HF and H₂ to any cation. Nothing here includes pinholes, cracks, grain boundaries, pores wider than a cell or transport after a reaction, any of which can carry far more in a real film. The potential searched the windows, dropping any hop in which the gas reacts, and it alone shows that a path joins up. DFT converged those of its tops that could be the highest, and their rivals, and then relaxed to both sides of the highest. A ring is a loop of the film's bonds at that top. The gas is followed in straight lines from the top to the minima on both sides, and may cross the smallest ring well before or after the top, which counts only if that ring is still whole. A larger ring is also named if one was found around the gas at the top. A top's lowest vibration is taken for the one along the path, and is left out. The gas's vibrations are harmonic, with the film held. One whose force constant is negative or under 0.05 eV/Å² is listed as soft, and is raised to that wherever it's used. The film's strain energy is that of its atoms as they stand, with the gas taken away, minus the relaxed film's. Two of the film's atoms count as bonded up to 0.33 Å beyond their covalent radii's sum, but not a metal to a metal, Si or Ge, nor two cations that only share an edge. A bond is listed as broken or made only if their distance also changes by more than 0.5 Å.", "cells_with_a_value": 5, "doubts": ["Some of these results are doubtful; see the notes after them."], "median_barrier_to_permeation_eV": {"r²SCAN+rVV10": 5.53, "rev-vdW-DF2": 5.48, "PBE0-D3(BJ)": 5.45, "r²SCAN": 5.88}, "methods_with_dispersion_agree_on_that": {"on_the_sign": true, "spread_eV": 0.08, "as_a_percent_of_r²SCAN+rVV10's": 1}, "median_barrier_to_diffusion_eV": {"r²SCAN+rVV10": 3.45, "rev-vdW-DF2": 3.41, "PBE0-D3(BJ)": 3.39, "r²SCAN": 3.45}, "r²SCAN+rVV10's_medians_with_the_gas's_zero-point_energy_eV": {"permeation": 5.56, "diffusion": 3.45}, "rough_permeability": {"about": "By transition-state theory at each cell's highest top alone: (kT/h) × (q_top/q_gas) × exp(−E/kT) × L²/(3V) ÷ RT. E is the barrier to permeation with no zero-point energy, L the path's repeat and V the cell's volume. q_top is the partition function of the gas's vibrations there, less the lowest, and q_gas the free ideal gas's in a unit volume, both from the bottoms of their wells. Every method takes r²SCAN+rVV10's vibrations. For a dilute gas, the flux through a film is this times the difference in pressure, divided by the thickness. It leaves out other paths and tops, tunnelling, the film's own motion and any change in the film on heating. It's therefore uncertain by a power of ten at best, and by many where the barrier is high, the film is cold or the cells differ.", "median_log10_of_mol_per_m_s_Pa": {"25 °C": {"r²SCAN+rVV10": -108.2, "rev-vdW-DF2": -107.6, "PBE0-D3(BJ)": -106.3, "r²SCAN": -113.5}, "200 °C": {"r²SCAN+rVV10": -73.5, "rev-vdW-DF2": -73.2, "PBE0-D3(BJ)": -72.0, "r²SCAN": -76.6}, "400 °C": {"r²SCAN+rVV10": -55.8, "rev-vdW-DF2": -55.7, "PBE0-D3(BJ)": -54.7, "r²SCAN": -57.9}}, "r²SCAN+rVV10's_in_each_cell": {"25 °C": [-105.7, -99.3, -114.4, -108.7, -108.2], "200 °C": [-72.0, -67.9, -77.2, -73.6, -73.5], "400 °C": [-54.9, -52.1, -58.4, -55.8, -55.9]}}, "by_cell": {"cell 1": {"search": "The potential tried 73 windows and relaxed 164 hops among 50 sites, in 58,860 force calls. The path repeats after 10.4 Å. DFT was run at 5 of its 5 tops, and at 0 of rival paths.", "highest_top": {"energy_above_the_free_gas_eV": {"r²SCAN+rVV10": 5.37, "rev-vdW-DF2": 5.48, "PBE0-D3(BJ)": 5.12, "r²SCAN": 5.65}, "r²SCAN+rVV10": {"it_is": "a converged saddle", "zero-point_energy_above_the_free_gas's_eV": 0.04, "gas's_wavenumbers_per_cm": [260, 360], "nearest_contacts_Å": "Ar···Al 2.36, Ar···O 2.39, Ar···O 2.41, Ar···O 2.53, Ar···O 2.69, Ar···Al 2.71", "gas's_Bader_charge": -0.08, "from_its_centre_to_the_untouched_film's_nearest_atom_Å": 0.71, "film's_largest_move_Å": "O 2.04", "film's_strain_energy_eV": 3.0, "film's_bonds_changed": {"broken": {"Al–O": 3, "Al–N": 1}, "made": {"Al–N": 2, "Al–O": 3}}, "film's_atoms_within_4_Å_of_that_centre": "Al 0.47 2.19 0.76; O 0.70 -2.29 -0.12; O -1.34 1.78 0.90; O 2.22 -0.31 -1.17; O 1.93 1.30 1.35; Al -0.98 -2.38 -0.85; N -2.48 -0.95 -0.68; Al -2.64 0.85 0.10; O -0.21 -1.69 -2.40; Al 2.68 1.24 -0.31; Al 2.40 -1.86 -0.18; N 1.43 2.58 -0.82; Al 1.39 -0.55 -2.81; O 0.60 0.99 -3.23; N -1.30 -3.27 0.83; O -2.47 -1.40 2.28; Al 0.67 2.61 -2.46; Al -1.17 -2.60 2.47; O 3.20 -1.48 1.37; Al -3.18 -2.11 0.64; O 0.35 -2.14 3.28; O 0.17 3.38 2.00; N -3.31 1.65 -1.46; Al -3.39 -0.07 -2.12"}}, "barrier_to_diffusion_eV": {"r²SCAN+rVV10": 3.43, "rev-vdW-DF2": 3.41, "PBE0-D3(BJ)": 3.19, "r²SCAN": 3.4}, "the_step_across_that_top_in_r²SCAN+rVV10": {"gas's_move_Å": 4.3, "film's_largest_move_Å": 0.7, "smallest_ring_found_that_the_gas_passes_through": "Al₅NO₄", "top_above_the_minima_on_its_two_sides,_at_the_relaxations'_settings_eV": [3.43, 2.3]}}, "cell 2": {"search": "The potential tried 71 windows and relaxed 56 hops among 49 sites, in 23,311 force calls. The path repeats after 10.4 Å. DFT was run at 1 of its 4 tops, and at 0 of rival paths.", "highest_top": {"energy_above_the_free_gas_eV": {"r²SCAN+rVV10": 4.99, "rev-vdW-DF2": 4.89, "PBE0-D3(BJ)": 4.88, "r²SCAN": 5.29}, "r²SCAN+rVV10": {"it_is": "a converged saddle", "zero-point_energy_above_the_free_gas's_eV": 0.04, "gas's_wavenumbers_per_cm": [300, 350], "nearest_contacts_Å": "Ar···O 2.42, Ar···Al 2.44, Ar···O 2.48, Ar···O 2.50, Ar···N 2.55, Ar···O 2.60", "gas's_Bader_charge": -0.1, "from_its_centre_to_the_untouched_film's_nearest_atom_Å": 1.76, "film's_largest_move_Å": "O 1.67", "film's_strain_energy_eV": 1.96, "part_of_that_which_stays_once_the_film_is_relaxed_without_the_gas_eV": 0.59, "film's_bonds_changed": {"broken": {"Al–O": 2}, "made": {"Al–O": 4}}, "film's_atoms_within_4_Å_of_that_centre": "O -1.19 2.10 0.09; Al 0.01 -1.97 -1.45; O 1.67 -1.13 -1.45; O 0.02 -2.47 0.38; N 2.01 1.55 -0.20; O -2.34 -0.78 0.83; Al -1.09 -1.65 1.72; Al 0.56 2.67 0.16; O -0.69 -0.22 2.66; Al -2.36 1.10 1.27; O -1.72 -1.60 -1.75; Al 2.97 -0.08 -0.22; Al -1.13 2.20 -1.72; Al 1.71 -2.77 1.00; O -1.63 0.90 -2.87; N 3.02 -1.44 1.20; Al 2.01 2.25 -1.95; N 0.44 3.18 -1.69; Al -3.32 -1.56 -0.39; Al 2.55 -0.61 -2.90; O -3.65 1.44 0.06; Al -2.67 -0.59 -2.88"}}, "barrier_to_diffusion_eV": {"r²SCAN+rVV10": 3.45, "rev-vdW-DF2": 3.26, "PBE0-D3(BJ)": 3.39, "r²SCAN": 3.45}, "the_step_across_that_top_in_r²SCAN+rVV10": {"gas's_move_Å": 5.1, "film's_largest_move_Å": 1.1, "smallest_ring_found_that_the_gas_passes_through": "Al₅NO₄", "top_above_the_minima_on_its_two_sides,_at_the_relaxations'_settings_eV": [2.14, 1.24]}}, "cell 3": {"search": "The potential tried 70 windows and relaxed 182 hops among 72 sites, in 73,005 force calls. The path repeats after 18.5 Å. DFT was run at 8 of its 16 tops, and at 8 of rival paths.", "highest_top": {"energy_above_the_free_gas_eV": {"r²SCAN+rVV10": 5.93, "rev-vdW-DF2": 6.05, "PBE0-D3(BJ)": 5.8, "r²SCAN": 6.22}, "r²SCAN+rVV10": {"it_is": "a converged saddle", "zero-point_energy_above_the_free_gas's_eV": 0.03, "gas's_wavenumbers_per_cm": [230, 260], "nearest_contacts_Å": "Ar···O 2.58, Ar···Al 2.63, Ar···O 2.64, Ar···O 2.65, Ar···Al 2.67, Ar···O 2.72", "gas's_Bader_charge": -0.09, "from_its_centre_to_the_untouched_film's_nearest_atom_Å": 1.33, "film's_largest_move_Å": "O 1.36", "film's_strain_energy_eV": 4.23, "film's_bonds_changed": {"broken": {"Al–O": 4, "Al–N": 1}, "made": {"Al–O": 2}}, "film's_atoms_within_4_Å_of_that_centre": "O -0.19 -1.51 -2.09; Al 1.43 -1.23 -1.83; O -2.35 0.68 0.99; O 0.42 1.22 2.32; Al -1.92 -0.93 1.60; O -0.53 1.71 -2.05; Al 1.95 1.29 1.41; N 2.74 -0.17 0.57; O -2.11 -1.86 0.07; Al -1.03 2.13 1.73; O -0.64 -2.00 2.12; N 2.05 0.42 -2.21; Al -1.91 -1.56 -1.80; Al 1.17 2.20 -1.80; O 2.02 2.36 -0.09; O -1.37 3.14 0.32; Al 3.41 0.63 -0.94; Al -1.33 3.18 -1.42; Al 2.91 -1.33 1.90; O -2.10 -0.31 -3.12; Al -1.47 -3.44 0.81; Al -1.84 1.42 -3.17; N 2.41 -2.75 -1.54"}}, "barrier_to_diffusion_eV": {"r²SCAN+rVV10": 3.67, "rev-vdW-DF2": 3.78, "PBE0-D3(BJ)": 3.58, "r²SCAN": 3.64}, "the_step_across_that_top_in_r²SCAN+rVV10": {"gas's_move_Å": 1.3, "film's_largest_move_Å": 1.3, "smallest_ring_found_that_the_gas_passes_through": "Al₆NO₅", "top_above_the_minima_on_its_two_sides,_at_the_relaxations'_settings_eV": [0.48, 0.48]}}, "cell 4": {"search": "The potential tried 71 windows and relaxed 139 hops among 62 sites, in 51,736 force calls. The path repeats after 26.3 Å. DFT was run at 2 of its 15 tops, and at 0 of rival paths.", "highest_top": {"energy_above_the_free_gas_eV": {"r²SCAN+rVV10": 5.6, "rev-vdW-DF2": 5.69, "PBE0-D3(BJ)": 5.45, "r²SCAN": 5.88}, "r²SCAN+rVV10": {"it_is": "a converged saddle", "zero-point_energy_above_the_free_gas's_eV": 0.04, "gas's_wavenumbers_per_cm": [220, 380], "nearest_contacts_Å": "Ar···Al 2.27, Ar···Al 2.33, Ar···O 2.36, Ar···O 2.56, Ar···O 2.56, Ar···O 2.73", "gas's_Bader_charge": -0.09, "from_its_centre_to_the_untouched_film's_nearest_atom_Å": 0.66, "film's_largest_move_Å": "O 1.74", "film's_strain_energy_eV": 3.37, "film's_bonds_changed": {"broken": {"Al–O": 2}, "made": {"Al–O": 2}}, "film's_atoms_within_4_Å_of_that_centre": "Al -0.31 -1.34 1.80; Al 1.25 0.68 -1.85; O -0.05 1.90 -1.40; O 1.42 -1.63 1.37; O -1.91 -1.35 1.06; O 2.28 -0.81 -1.27; O 0.00 0.08 2.74; Al -1.83 1.60 -1.35; N -2.68 1.34 0.32; Al -2.22 -2.36 -0.34; O -1.40 -2.21 -1.94; Al 2.01 -0.38 2.65; Al -2.97 -0.01 1.57; N 0.38 0.11 -3.37; O -2.39 0.28 -2.45; O 2.44 1.33 2.05; O 2.63 1.76 -1.55; Al -1.23 -0.90 -3.21; Al 2.77 -2.51 -0.83; Al -2.27 2.91 1.16; O -0.13 -2.71 2.81"}}, "barrier_to_diffusion_eV": {"r²SCAN+rVV10": 3.37, "rev-vdW-DF2": 3.32, "PBE0-D3(BJ)": 3.24, "r²SCAN": 3.35}, "the_step_across_that_top_in_r²SCAN+rVV10": {"gas's_move_Å": 4.7, "film's_largest_move_Å": 0.5, "smallest_ring_found_that_the_gas_passes_through": "Al₆N₂O₄", "top_above_the_minima_on_its_two_sides,_at_the_relaxations'_settings_eV": [2.49, 3.39]}}, "cell 5": {"search": "The potential tried 72 windows and relaxed 156 hops among 68 sites, in 70,170 force calls. The path repeats after 10.6 Å. DFT was run at 5 of its 9 tops, and at 9 of rival paths.", "highest_top": {"energy_above_the_free_gas_eV": {"r²SCAN+rVV10": 5.53, "rev-vdW-DF2": 5.18, "PBE0-D3(BJ)": 5.55, "r²SCAN": 5.88}, "r²SCAN+rVV10": {"it_is": "a converged saddle", "zero-point_energy_above_the_free_gas's_eV": 0.03, "gas's_wavenumbers_per_cm": [200, 330], "nearest_contacts_Å": "Ar···Al 2.39, Ar···O 2.48, Ar···O 2.55, Ar···N 2.69, Ar···Al 2.75, Ar···Al 2.83", "gas's_Bader_charge": -0.09, "from_its_centre_to_the_untouched_film's_nearest_atom_Å": 0.81, "film's_largest_move_Å": "Al 1.93", "film's_strain_energy_eV": 3.82, "part_of_that_which_stays_once_the_film_is_relaxed_without_the_gas_eV": 1.96, "film's_bonds_changed": {"broken": {"Al–O": 5, "Al–N": 2}, "made": {"Al–O": 6, "Al–N": 2}}, "film's_atoms_within_4_Å_of_that_centre": "Al -0.08 0.91 2.21; O -1.76 0.39 1.70; O 2.39 -0.56 -0.69; N 0.06 -0.07 -2.69; Al 2.21 1.13 -1.17; Al 1.56 -1.14 -2.07; Al -1.68 0.54 -2.31; N 1.10 -0.38 2.70; N -2.60 -0.76 -1.18; O 0.24 2.53 1.55; Al -2.80 -0.80 0.72; O 1.25 2.67 -1.60; O 2.92 2.15 0.02; O 0.52 -3.64 -0.23; N -2.28 -2.71 1.01; O -1.40 2.46 -2.47; O -2.47 2.96 0.32; Al -1.23 -3.69 -0.10; O 2.56 0.40 -2.93"}}, "barrier_to_diffusion_eV": {"r²SCAN+rVV10": 4.56, "rev-vdW-DF2": 4.03, "PBE0-D3(BJ)": 4.58, "r²SCAN": 4.62}, "the_step_across_that_top_in_r²SCAN+rVV10": {"gas's_move_Å": 2.7, "film's_largest_move_Å": 1.0, "smallest_ring_found_that_the_gas_passes_through": "Al₇N₂O₅", "top_above_the_minima_on_its_two_sides,_at_the_relaxations'_settings_eV": [0.65, 0.83]}}}, "notes_on_the_results": {"doubts": ["In cell 1, r²SCAN+rVV10 confirmed no saddle at 1 of the path's tops, and slid well aside and below the proposal there, so the value may be too low.", "The search in cell 3 stopped at its limit, so a lower path is more likely to have been missed there.", "The search in cell 5 stopped at its limit, so a lower path is more likely to have been missed there."]}, "run_times": ["r²SCAN+rVV10 relaxation and vibrations of the free gas, in VASP (1 atoms): 98 s on 16 vCPUs (Intel Xeon).", "single points in r²SCAN+rVV10, then rev-vdW-DF2, then r²SCAN, then PBE0-D3(BJ), in VASP, 16 runs (1 to 113 atoms): 177 to 1,973 s each on 16 vCPUs (AMD EPYC, Intel Xeon).", "r²SCAN+rVV10 relaxation of the film alone, in VASP, 14 runs (112 atoms): 139 to 992 s each on 16 vCPUs (AMD EPYC, Intel Xeon).", "the search for sites and paths with the learned potential PET-MAD-S 1.6, 5 runs (113 atoms): 3,020 to 10,691 s each on 16 vCPUs (AMD EPYC, Intel Xeon).", "r²SCAN+rVV10 relaxation of the gas at a site, in VASP, 10 runs (113 atoms): 148 to 218 s each on 16 vCPUs (AMD EPYC, Intel Xeon).", "r²SCAN+rVV10 search for the saddle at a top, in VASP, 38 runs (113 atoms): 252 to 1,562 s each on 16 vCPUs (AMD EPYC, Intel Xeon).", "r²SCAN+rVV10 second search for a saddle, with the electrons converged to 1e-7 eV, in VASP, 2 runs (113 atoms): 591 to 867 s each on 16 vCPUs (AMD EPYC, Intel Xeon).", "r²SCAN+rVV10 relaxations from both sides of the highest top, in VASP, 5 runs (113 atoms): 1,111 to 2,675 s each on 16 vCPUs (AMD EPYC, Intel Xeon).", "single points in r²SCAN+rVV10, in VASP, 10 runs (112 atoms): 137 to 402 s each on 16 vCPUs (AMD EPYC, Intel Xeon).", "r²SCAN+rVV10 vibrations of the gas in the held film, in VASP, 10 runs (113 atoms): 285 to 479 s each on 16 vCPUs (AMD EPYC, Intel Xeon)."]}